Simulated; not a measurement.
{"formula": "RhGe", "space_group": "Pnma", "property": "relaxed structure and ground state", "method": {"name": "RPBE", "program": "dft", "in_general": "The crystal is relaxed with density functional theory in a plane-wave PAW code, using RPBE, a GGA functional, with spin. DFT starts from a learned potential's guess (PET-MAD or PET-OMat) where that lies near the starting structure, and from the starting structure too where the guess goes far. A few collinear magnetic orders are tried wherever a moment survives, and the relaxation keeps the starting symmetry unless such an order lowers it. All this is at 0 K, for perfectly ordered crystals, without zero-point energy, spin–orbit coupling, a Hubbard U or long-range dispersion forces."}, "values": {"volume_Å3_per_atom": 15.78, "density_g_per_cm3": 9.24, "formation_energy_eV_per_atom": -0.518, "band_gap_eV": 0.0, "magnetic_order": "none"}, "structure": {"cell": {"a": 5.746, "b": 3.363, "c": 6.531}, "sites": [["Rh", "4c", 0.0044, 0.25, 0.2037], ["Ge", "4c", 0.1932, 0.25, 0.5654]], "relaxed_in": "RPBE", "starting_structure": "a measured one from the Crystallography Open Database", "before_relaxation": {"space_group": "Pnma", "cell": {"a": 5.7, "b": 3.25, "c": 6.48}, "sites": [["Rh", "4c", 0.007, 0.25, 0.202], ["Ge", "4c", 0.191, 0.25, 0.564]]}}, "measured": ["Measured at an unlisted temperature: a = 5.700 Å, b = 3.250 Å and c = 6.480 Å (Wyckoff, Crystal Structures, volume 1, 1963; COD 9008941). The relaxed volume is 5.1% larger. In the measured cell, the relaxed fractional coordinates put every atom within 0.02 Å of its measured place."], "notes_on_the_results": {"notes": ["Relaxed RhGe: space group Pnma, 8 atoms in the primitive cell, 15.78 Å³ per atom, 9.24 g/cm³", "Neighbours: Rh has 6 Ge at 2.51 to 2.60 Å and 4 Rh (2 at 2.94 and 2 at 3.15 Å). Ge has 6 Rh at 2.51 to 2.60 Å and 2 Ge at 2.91 Å.", "Formation energy: −0.518 eV per atom, from fcc Rh (space group Fm-3m) and Ge (space group Fd-3m).", "Magnetism: no moments. No lower state came from starting with parallel spins.", "Band gap (RPBE): none, so it is a metal. The density of states at the Fermi level, averaged over about 0.1 eV, is 0.51 per eV per atom."]}, "run_times": {"this_calculation": ["RPBE single point, 5 runs (8 atoms): from 5 s (270 k-points, light settings) to 15 s (270 k-points, spin-polarised, light settings) on 4 vCPUs, summing to 53 s.", "RPBE relaxation (8 atoms, 320 k-points, 7 steps): 35 s on 4 vCPUs (Intel Xeon).", "RPBE relaxation (8 atoms, 720 k-points, 5 steps): 5 s on 16 vCPUs (AMD EPYC).", "RPBE single point with band energies (8 atoms, 360 k-points, bands at 292 k-points): 27 s on 4 vCPUs (Intel Xeon).", "Together these used 9.0 vCPU-minutes."]}}